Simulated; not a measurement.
{"formula": "H2TeO4", "space_group": "Pc", "property": "relaxed structure and formation energy", "method": {"name": "r²SCAN+rVV10", "program": "our DFT code", "known_error": "On layered crystals in our tests, it missed measured formation enthalpies by 0.08 eV per atom and volumes by 1.9% on average. Its competing phases and elements may have used any of our builds. Put on one zero, their energies agreed within 0.13 meV per atom in nine of ten, but about one magnetic run in fifty ended in another state."}, "notes": ["A learned potential took the relaxation's first steps, and DFT finished it. No distortion of lower symmetry was looked for, except any that an order of spins or orbitals brings, so the crystal may be unstable against one.", "The values with spin–orbit coupling rest on a further run, with no atom moved. All the others leave it out. In our tests on six compounds, our DFT code and VASP differed by 0.01 eV per atom on average in the coupling's effect on the formation energy.", "The hull is built from a list of measured and predicted phases of these elements, in the same method. Most of those were relaxed by a learned potential and then loosely by DFT, which in a few left the potential's cell as it was.", "The formation energy leaves out zero-point energy, which matters with so much hydrogen.", "A label such as H1 counts that element's sites, in the structure's order.", "The gap in r²SCAN+rVV10 is typically 20 to 30% too narrow, by our tests."], "structure": {"cell": {"a": 5.722, "b": 4.855, "c": 5.223, "beta": 113.4}, "sites": [["H", "2a", 0, 0.0132, 0], ["H", "2a", 0.2137, 0.449, 0.7239], ["Te", "2a", 0.6054, 0.2494, 0.7185], ["O", "2a", 0.2646, 0.3891, 0.5739], ["O", "2a", 0.4922, 0.0645, 0.365], ["O", "2a", 0.7199, 0.4402, 0.0679], ["O", "2a", 0.9429, 0.1101, 0.8208]], "relaxed_in": "r²SCAN+rVV10", "before_relaxation": {"source": "a calculated one from the Materials Project", "space_group": "Pc", "cell": {"a": 5.949, "b": 4.97, "c": 5.266, "beta": 112.28}, "sites": [["H", "2a", 0, 0.0145, 0], ["H", "2a", 0.24, 0.4267, 0.7468], ["Te", "2a", 0.6212, 0.2495, 0.7268], ["O", "2a", 0.2885, 0.3812, 0.5913], ["O", "2a", 0.5141, 0.068, 0.3731], ["O", "2a", 0.7312, 0.4377, 0.0776], ["O", "2a", 0.9513, 0.1161, 0.8256]]}}, "values": {"formation_energy_eV_per_atom": -1.045, "energy_above_hull_meV_per_atom": 7, "cohesive_energy_eV_per_atom": 3.7, "band_gap_eV": 2.63, "gap_is_direct": true, "least_direct_gap_eV": 2.63, "density_g_per_cm3": 4.83, "volume_Å3_per_atom": 9.51, "magnetic_order": "none", "formation_energy_with_spin_orbit_eV_per_atom": -1.035, "band_gap_with_spin_orbit_eV": 2.64, "least_direct_gap_with_spin_orbit_eV": 2.64, "dimensions_of_bonding": 2, "is_polar": true, "nearest_neighbours_Å": {"H–O": 0.98, "Te–O": 1.91}, "neighbours": {"H1 and H2": "1 O at 0.98 Å, facing 1 O at 1.90 to 1.93 Å (O–H···O 151 to 155°)", "Te": "6 O (2 at 1.91, 2 at 1.92 and 2 at 1.93 Å) [TeO₆ octahedron, angles 83 to 97°]", "O1 and O4": "1 H at 0.98 Å and 1 Te at 1.91 Å", "O2 and O3": "2 Te at 1.92 to 1.93 Å (135 to 136° apart)"}, "lowest_mixture_of_other_formulas": [{"formula": "H6TeO6", "space_group": "P2_1/c", "share_of_atoms": 0.619, "formation_energy_eV_per_atom": -1.067, "structure_is_from": "the Materials Project"}, {"formula": "TeO3", "space_group": "R-3c", "share_of_atoms": 0.381, "formation_energy_eV_per_atom": -1.014, "structure_is_from": "the Materials Project"}], "energy_above_that_mixture_meV_per_atom": 2}, "notes_on_the_results": {"notes": ["Through its 6 O, Te shares corners with 4 Te (Te–O–Te 135 to 136°).", "The strongest bonds, judged by their lengths, form layers, and the shortest contact between those is H–O at 2.41 Å. Between atoms other than H it is O–O at 2.96 Å.", "The formation energy is relative to H₂ molecules, trigonal Te and O₂ molecules.", "The crystal lies 7 meV per atom above another structure of this formula, one from the Materials Project in space group P2_1/c. That structure has a formation energy of −1.052 eV per atom and 9.4 Å³ per atom, and is listed with 14 atoms in its primitive cell. On its own mesh of k-points, that structure's gap is 2.6 eV in r²SCAN+rVV10.", "No moments survive from a start with parallel spins.", "The band gap is direct, at Γ."]}, "run_times": {"relaxation_and_ground_state": ["The learned potential PET-MAD, first guess at the structure, which DFT may not use (14 atoms): 25 s on 4 vCPUs (AMD EPYC).", "Our DFT code, r²SCAN+rVV10 single point, 2 runs (14 atoms): 12 s (72 k-points, spin-polarised) and 14 s (48 k-points) on 4 vCPUs (Intel Xeon).", "Our DFT code, r²SCAN+rVV10 relaxation, 2 runs (14 atoms): 15 s (294 k-points, 2 steps) and 21 s (72 k-points, 10 steps) on 4 vCPUs.", "Our DFT code, r²SCAN+rVV10 single point with band energies, 2 runs (14 atoms, 72 k-points): 16 s (bands at 152 k-points) and 16 s (bands at 5 k-points) on 4 vCPUs (Intel Xeon).", "Our DFT code, r²SCAN+rVV10+SOC single point with band energies (14 atoms, 48 k-points, bands at 11 k-points): 13 s on 4 vCPUs (Intel Xeon 6975P-C).", "Together these used 8.8 vCPU-minutes."]}}